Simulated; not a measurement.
{"material": "Ba₀.₅Pb₀.₅HfO₃/SrHfO₃ on BaSnO₃(001)", "family": "junctions of perovskite oxides", "design": {"substrate": "BaSnO3", "face": "001", "first": "Ba0.5Pb0.5HfO3", "second": "SrHfO3"}, "junction": "Ba₀.₅Pb₀.₅HfO₃/SrHfO₃ on BaSnO₃(001)", "structure": "perovskite", "substrate": "BaSnO₃", "face": "(001)", "method": {"program": "dft", "version": "0.2.0 for most permittivities and relaxations of superlattices", "settings": "PAW at 520 eV. Each layer is relaxed in r²SCAN as a strained bulk crystal. Its band edges are those of a dielectric-dependent hybrid, which is PBE0 with its share of exact exchange set once to the inverse of the layer's electronic permittivity in r²SCAN. r²SCAN adds the shifts from a finer k-mesh and from spin–orbit coupling. The potentials at the atoms of an r²SCAN superlattice line up the two layers, whose middles are held while the interfaces relax, and the barriers are the mean of its two interfaces'."}, "check_against_measurements": {"summary": "The barrier for holes was compared with five measured junctions (Schafranek et al., 2011; Treske et al., 2015; Baniecki et al., 2017; Kim et al., 2019; Hoffmann et al., 2026), which are too few for a verdict. Two of the five are photoemission values that their authors think 0.3 and 0.4 eV too small, and two more junctions were left out since laboratories disagree. Its mean error was 0.58 eV in a value, more than the measured values' mean size of 0.34 eV, and 0.43 eV in a change between two junctions, which beats predicting no change (0.73 eV) only through one of the five. Two barriers calculated as 1.1 eV were measured as 0.16 and 0.30 eV, and one calculated as −0.54 eV as 0.15 eV. HSE06, which hadn't been chosen beforehand, did better on the same five, with 0.37 eV in a value and 0.16 eV in a change. The barrier for electrons did worse than predicting no change, with a mean error of 1.2 eV on six junctions, whose values were derived from valence offsets and gaps, or from tunnelling fits that their authors call underestimates (Kim et al., 2017 and 2019; Cho et al., 2021). Alloys and the gaps are unchecked.", "properties": {"barrier for holes": {"bar": "missed, with too few cases, an error in a change of 0.43 eV, against a bar of 0.35 and 0.73 for predicting no change, and an error in a value of 0.58 eV, against a bar of 0.17", "least_change_taken_as_resolved": "0.75 eV"}}, "failed": {"barrier for electrons": "an error in a change of 0.83 eV, against a bar of 0.13 and 0.27 for predicting no change"}}, "warnings": "An alloy is one small ordered cell, the interfaces are undoped, and the atoms don't vibrate. Whether a layer could be grown, or would relax its strain, separate or take another structure, is untested. Each bulk layer keeps a centre of inversion, so a ferroelectric is calculated unpolarised. The superlattice's free planes can polarise. In five junctions with a titanate, barring their moves in the plane changed the r²SCAN line-up by up to 0.05 eV. Relaxed in the DFT code's r²SCAN, eleven alloys' lattice constants lay from 0.1% below to 0.8% above the interpolated ones, so an alloy's strains can be out by that much. Two B cations in equal amounts are in rock-salt order, whose gap may be far from a random alloy's. The layers share an AO plane at one interface and a BO₂ plane at the other, and the barriers are the mean of the two. Those planes leave no charge even where the cations' valences differ, so any electron gas is left out.", "definitions": "The barrier for electrons is the second layer's conduction edge less the first's, and that for holes is the first's valence edge less the second's. Of the four methods, the last is the result, and the only one that the check against measurements speaks of. The substrate only sets the lattice in the plane. Strain is positive under tension, against a lattice that in an alloy is interpolated linearly between calculated ones.", "barriers_from_the_first_layer_into_the_second_eV": {"r²SCAN": {"electrons": 0.395, "holes": 0.382}, "HSE06": {"electrons": 0.444, "holes": 0.633}, "dielectric-dependent hybrid": {"electrons": 0.591, "holes": 0.871}, "that hybrid with spin–orbit coupling": {"electrons": 1.111, "holes": 0.815}}, "calculated_alignment": "straddling (type I)", "layers": [{"material": "Ba₀.₅Pb₀.₅HfO₃", "is_an_ordered_model_of_an_alloy": true, "strains_along_the_cell_vectors_in_the_plane_percent": [-0.32, -0.32], "principal_strains_in_the_plane_percent": [-0.32, -0.32], "strain_along_the_growth_percent": 0.68, "mean_bonds_A": {"Hf–O": 2.085}, "mean_B_O_B_angles_degrees": {"in the plane": 168.4, "across the plane": 165.5}, "electronic_permittivity_r2scan": 4.97, "share_of_exact_exchange": 0.201, "orbitals_of_the_edges_r2scan": {"valence": {"O 2p": 0.788, "Pb 6s": 0.204}, "conduction": {"O 2s": 0.017, "O 2p": 0.033, "Hf 5d": 0.801, "Pb 6p": 0.146}}, "gap_eV": {"r²SCAN": 3.972, "HSE06": 4.721, "dielectric-dependent hybrid": 5.051, "that hybrid with spin–orbit coupling": 4.457}, "structure_before_relaxing_A": {"symbols": ["O", "O", "O", "O", "O", "O", "O", "O", "O", "O", "O", "O", "Hf", "Hf", "Hf", "Hf", "Ba", "Pb", "Ba", "Pb"], "cell": [[5.842, 0.0, 0.0], [0.0, 5.842, 0.0], [0.0, 0.0, 8.304163]], "positions": [[1.31445, 1.60655, -0.207622], [4.23545, 1.31445, 0.207622], [1.60655, 4.52755, -0.207622], [4.52755, 4.23545, 0.207622], [0.292075, 0.0, 2.076041], [2.628925, 2.921, 2.076041], [1.31445, 1.60655, 4.359703], [4.23545, 1.31445, 3.94446], [1.60655, 4.52755, 4.359703], [4.52755, 4.23545, 3.94446], [-0.292075, 0.0, 6.228122], [3.213075, 2.921, 6.228122], [0.0, 0.0, 0.0], [2.921, 2.921, 0.0], [0.0, 0.0, 4.152081], [2.921, 2.921, 4.152081], [2.921, 0.0, 2.076041], [0.0, 2.921, 2.076041], [2.921, 0.0, 6.228122], [0.0, 2.921, 6.228122]]}, "structure_after_relaxing_A": {"symbols": ["O", "O", "O", "O", "O", "O", "O", "O", "O", "O", "O", "O", "Hf", "Hf", "Hf", "Hf", "Ba", "Pb", "Ba", "Pb"], "cell": [[5.842, 0.0, 0.0], [0.0, 5.842, 0.0], [0.0, 0.0, 8.344319]], "positions": [[1.349635, 1.571376, 8.152439], [4.259919, 1.338911, 0.000787], [1.582081, 4.503089, 8.343533], [4.492365, 4.270624, 0.191881], [0.12623, 0.233721, 2.08608], [2.686371, 2.795779, 2.08608], [1.349635, 1.571376, 4.36404], [4.259919, 1.338911, 4.171373], [1.582081, 4.503089, 4.172947], [4.492365, 4.270624, 3.980279], [5.71577, -0.233721, 6.25824], [3.155629, 3.046221, 6.25824], [0.0, 0.0, -0.0], [2.921, 2.921, -0.0], [0.0, 0.0, 4.17216], [2.921, 2.921, 4.17216], [2.960528, -0.039666, 2.08608], [0.153751, 2.766576, 2.08608], [2.881472, 0.039666, 6.25824], [-0.153751, 3.075424, 6.25824]]}}, {"material": "SrHfO₃", "is_an_ordered_model_of_an_alloy": false, "strains_along_the_cell_vectors_in_the_plane_percent": [1.07, 1.07], "principal_strains_in_the_plane_percent": [1.07, 1.07], "strain_along_the_growth_percent": -0.73, "mean_bonds_A": {"Hf–O": 2.091}, "mean_B_O_B_angles_degrees": {"in the plane": 159.4, "across the plane": 156.1}, "electronic_permittivity_r2scan": 4.08, "share_of_exact_exchange": 0.245, "orbitals_of_the_edges_r2scan": {"valence": {"O 2p": 0.98, "Hf 5p": 0.008, "Hf 4f": 0.009}, "conduction": {"O 2p": 0.017, "Hf 5d": 0.964, "Sr 5s": 0.013}}, "gap_eV": {"r²SCAN": 4.749, "HSE06": 5.799, "dielectric-dependent hybrid": 6.513, "that hybrid with spin–orbit coupling": 6.383}, "structure_before_relaxing_A": {"symbols": ["O", "O", "O", "O", "O", "O", "O", "O", "O", "O", "O", "O", "Hf", "Hf", "Hf", "Hf", "Sr", "Sr", "Sr", "Sr"], "cell": [[5.842, 0.0, 0.0], [0.0, 5.842, 0.0], [0.0, 0.0, 8.12184]], "positions": [[1.31445, 1.60655, -0.20305], [4.23545, 1.31445, 0.20305], [1.60655, 4.52755, -0.20305], [4.52755, 4.23545, 0.20305], [0.292094, 0.0, 2.03046], [2.628906, 2.921, 2.03046], [1.31445, 1.60655, 4.26397], [4.23545, 1.31445, 3.85787], [1.60655, 4.52755, 4.26397], [4.52755, 4.23545, 3.85787], [-0.292094, 0.0, 6.09138], [3.213094, 2.921, 6.09138], [0.0, 0.0, 0.0], [2.921, 2.921, 0.0], [0.0, 0.0, 4.06092], [2.921, 2.921, 4.06092], [2.921, 0.0, 2.03046], [0.0, 2.921, 2.03046], [2.921, 0.0, 6.09138], [0.0, 2.921, 6.09138]]}, "structure_after_relaxing_A": {"symbols": ["O", "O", "O", "O", "O", "O", "O", "O", "O", "O", "O", "O", "Hf", "Hf", "Hf", "Hf", "Sr", "Sr", "Sr", "Sr"], "cell": [[5.842, 0.0, 0.0], [0.0, 5.842, 0.0], [0.0, 0.0, 8.114506]], "positions": [[1.305568, 1.616589, 7.810839], [4.226568, 1.304411, 0.303667], [1.615432, 4.537589, 7.810839], [4.536432, 4.225411, 0.303667], [0.420708, 0.085064, 2.028626], [2.500292, 3.006064, 2.028626], [1.305568, 1.616589, 4.36092], [4.226568, 1.304411, 3.753586], [1.615432, 4.537589, 4.36092], [4.536432, 4.225411, 3.753586], [5.421292, -0.085064, 6.085879], [3.341708, 2.835936, 6.085879], [-0.0, 0.0, 0.0], [2.921, 2.921, 0.0], [0.0, 0.0, 4.057253], [2.921, 2.921, 4.057253], [2.95362, -0.138967, 2.028626], [-0.03262, 2.782033, 2.028626], [2.88838, 0.138967, 6.085879], [0.03262, 3.059967, 6.085879]]}}], "superlattice": {"thicknesses_A": {"Ba₀.₅Pb₀.₅HfO₃": 22.9, "SrHfO₃": 26.4}, "atoms_held": [1, 3, 6, 8, 11, 14, 17, 20, 23, 26, 29, 31, 34, 36, 39, 42, 45, 48, 51, 53, 56, 59, 63, 66, 70, 73, 76, 79, 82, 85, 89, 92, 95, 98, 102, 105, 108, 111, 115, 118], "structure_before_relaxing_A": {"symbols": ["O", "O", "O", "O", "O", "O", "O", "O", "O", "O", "O", "O", "O", "O", "O", "O", "O", "O", "O", "O", "O", "O", "O", "O", "O", "O", "O", "O", "O", "O", "O", "O", "O", "Hf", "Hf", "Hf", "Hf", "Hf", "Hf", "Hf", "Hf", "Hf", "Hf", "Hf", "Ba", "Ba", "Ba", "Pb", "Pb", "Pb", "Ba", "Ba", "Pb", "Pb", "Pb", "O", "O", "O", "O", "O", "O", "O", "O", "O", "O", "O", "O", "O", "O", "O", "O", "O", "O", "O", "O", "O", "O", "O", "O", "O", "O", "O", "O", "O", "O", "O", "O", "O", "O", "O", "O", "O", "O", "O", "Hf", "Hf", "Hf", "Hf", "Hf", "Hf", "Hf", "Hf", "Hf", "Hf", "Hf", "Hf", "Hf", "Sr", "Sr", "Sr", "Sr", "Sr", "Sr", "Sr", "Sr", "Sr", "Sr", "Sr", "Sr", "Sr"], "cell": [[5.842, 0.0, 0.0], [0.0, 5.842, 0.0], [0.0, 0.0, 49.319022]], "positions": [[1.349635, 1.571376, 49.127141], [1.349635, 1.571376, 8.152439], [1.349635, 1.571376, 16.496758], [4.259919, 1.338911, 8.345106], [4.259919, 1.338911, 16.689425], [1.582081, 4.503089, 49.318235], [1.582081, 4.503089, 8.343533], [1.582081, 4.503089, 16.687852], [4.492365, 4.270624, 8.5362], [4.492365, 4.270624, 16.880519], [0.12623, 0.233721, 2.08608], [0.12623, 0.233721, 10.430399], [0.12623, 0.233721, 18.774718], [2.686371, 2.795779, 2.08608], [2.686371, 2.795779, 10.430399], [2.686371, 2.795779, 18.774718], [1.349635, 1.571376, 4.36404], [1.349635, 1.571376, 12.708359], [1.349635, 1.571376, 21.052678], [4.259919, 1.338911, 4.171373], [4.259919, 1.338911, 12.515692], [4.259919, 1.338911, 20.860011], [1.582081, 4.503089, 4.172947], [1.582081, 4.503089, 12.517266], [1.582081, 4.503089, 20.861585], [4.492365, 4.270624, 3.980279], [4.492365, 4.270624, 12.324598], [4.492365, 4.270624, 20.668917], [5.71577, 5.608279, 6.25824], [5.71577, 5.608279, 14.602559], [3.155629, 3.046221, 6.25824], [3.155629, 3.046221, 14.602559], [3.155629, 3.046221, 22.946878], [-0.0, -0.0, -0.0], [-0.0, -0.0, 8.344319], [-0.0, -0.0, 16.688638], [2.921, 2.921, 8.344319], [2.921, 2.921, 16.688638], [-0.0, -0.0, 4.17216], [-0.0, -0.0, 12.516479], [-0.0, -0.0, 20.860798], [2.921, 2.921, 4.17216], [2.921, 2.921, 12.516479], [2.921, 2.921, 20.860798], [2.960528, 5.802334, 2.08608], [2.960528, 5.802334, 10.430399], [2.960528, 5.802334, 18.774718], [0.153751, 2.766576, 2.08608], [0.153751, 2.766576, 10.430399], [0.153751, 2.766576, 18.774718], [2.881472, 0.039666, 6.25824], [2.881472, 0.039666, 14.602559], [5.688249, 3.075424, 6.25824], [5.688249, 3.075424, 14.602559], [5.688249, 3.075424, 22.946878], [1.305568, 1.616589, 24.671837], [1.305568, 1.616589, 32.786343], [1.305568, 1.616589, 40.900849], [4.226568, 1.304411, 25.279171], [4.226568, 1.304411, 33.393677], [4.226568, 1.304411, 41.508183], [4.226568, 1.304411, 0.303667], [1.615432, 4.537589, 24.671837], [1.615432, 4.537589, 32.786343], [1.615432, 4.537589, 40.900849], [4.536432, 4.225411, 25.279171], [4.536432, 4.225411, 33.393677], [4.536432, 4.225411, 41.508183], [4.536432, 4.225411, 0.303667], [0.420708, 0.085064, 27.00413], [0.420708, 0.085064, 35.118636], [0.420708, 0.085064, 43.233142], [2.500292, 3.006064, 27.00413], [2.500292, 3.006064, 35.118636], [2.500292, 3.006064, 43.233142], [1.305568, 1.616589, 29.336424], [1.305568, 1.616589, 37.45093], [1.305568, 1.616589, 45.565436], [4.226568, 1.304411, 28.72909], [4.226568, 1.304411, 36.843596], [4.226568, 1.304411, 44.958102], [1.615432, 4.537589, 29.336424], [1.615432, 4.537589, 37.45093], [1.615432, 4.537589, 45.565436], [4.536432, 4.225411, 28.72909], [4.536432, 4.225411, 36.843596], [4.536432, 4.225411, 44.958102], [5.421292, 5.756936, 22.946877], [5.421292, 5.756936, 31.061383], [5.421292, 5.756936, 39.175889], [5.421292, 5.756936, 47.290395], [3.341708, 2.835936, 31.061383], [3.341708, 2.835936, 39.175889], [3.341708, 2.835936, 47.290395], [-0.0, 0.0, 24.975504], [-0.0, 0.0, 33.09001], [-0.0, 0.0, 41.204516], [2.921, 2.921, 24.975504], [2.921, 2.921, 33.09001], [2.921, 2.921, 41.204516], [2.921, 2.921, 0.0], [-0.0, 0.0, 29.032757], [-0.0, 0.0, 37.147263], [-0.0, 0.0, 45.261769], [2.921, 2.921, 29.032757], [2.921, 2.921, 37.147263], [2.921, 2.921, 45.261769], [2.95362, 5.703033, 27.00413], [2.95362, 5.703033, 35.118636], [2.95362, 5.703033, 43.233142], [5.80938, 2.782033, 27.00413], [5.80938, 2.782033, 35.118636], [5.80938, 2.782033, 43.233142], [2.88838, 0.138967, 22.946877], [2.88838, 0.138967, 31.061383], [2.88838, 0.138967, 39.175889], [2.88838, 0.138967, 47.290395], [0.03262, 3.059967, 31.061383], [0.03262, 3.059967, 39.175889], [0.03262, 3.059967, 47.290395]]}, "structure_after_relaxing_A": {"symbols": ["O", "O", "O", "O", "O", "O", "O", "O", "O", "O", "O", "O", "O", "O", "O", "O", "O", "O", "O", "O", "O", "O", "O", "O", "O", "O", "O", "O", "O", "O", "O", "O", "O", "Hf", "Hf", "Hf", "Hf", "Hf", "Hf", "Hf", "Hf", "Hf", "Hf", "Hf", "Ba", "Ba", "Ba", "Pb", "Pb", "Pb", "Ba", "Ba", "Pb", "Pb", "Pb", "O", "O", "O", "O", "O", "O", "O", "O", "O", "O", "O", "O", "O", "O", "O", "O", "O", "O", "O", "O", "O", "O", "O", "O", "O", "O", "O", "O", "O", "O", "O", "O", "O", "O", "O", "O", "O", "O", "O", "Hf", "Hf", "Hf", "Hf", "Hf", "Hf", "Hf", "Hf", "Hf", "Hf", "Hf", "Hf", "Hf", "Sr", "Sr", "Sr", "Sr", "Sr", "Sr", "Sr", "Sr", "Sr", "Sr", "Sr", "Sr", "Sr"], "cell": [[5.842, 0.0, 0.0], [0.0, 5.842, 0.0], [0.0, 0.0, 49.319022]], "positions": [[1.361397, 1.560779, 49.039301], [1.349635, 1.571376, 8.152439], [1.471368, 1.464877, 16.506215], [4.259919, 1.338911, 8.345106], [4.395214, 1.475413, 16.761417], [1.60936, 4.517458, 49.085081], [1.582081, 4.503089, 8.343533], [1.532715, 4.459277, 16.665381], [4.492365, 4.270624, 8.5362], [4.413216, 4.365442, 16.820238], [0.16878, -0.123516, 2.088577], [0.12623, 0.233721, 10.430399], [0.120661, 0.161827, 18.782788], [2.800227, 2.895068, 2.087544], [2.686371, 2.795779, 10.430399], [2.943254, 2.872334, 18.781849], [1.451663, 1.455644, 4.349286], [1.349635, 1.571376, 12.708359], [1.61431, 1.34005, 21.079745], [4.296904, 1.358076, 4.13311], [4.259919, 1.338911, 12.515692], [4.565169, 1.647343, 20.690951], [1.52745, 4.434508, 4.261903], [1.582081, 4.503089, 12.517266], [1.4298, 4.355615, 21.02537], [4.483688, 4.266285, 3.979942], [4.492365, 4.270624, 12.324598], [4.238753, 4.558048, 20.780317], [5.684197, 5.600202, 6.257204], [5.71577, 5.608279, 14.602559], [3.186947, 3.040314, 6.258104], [3.155629, 3.046221, 14.602559], [3.263746, 2.838086, 22.924536], [-0.008353, 0.053107, -0.015421], [0.0, 0.0, 8.344319], [-0.001273, -0.011549, 16.695776], [2.921, 2.921, 8.344319], [2.863673, 2.938366, 16.688014], [0.002507, 0.050184, 4.175408], [0.0, 0.0, 12.516479], [-0.005372, -0.04086, 20.867435], [2.86792, 2.919118, 4.163023], [2.921, 2.921, 12.516479], [2.898351, 2.928851, 20.889177], [2.913898, 5.851036, 2.093674], [2.960528, 5.802334, 10.430399], [2.892346, 5.828519, 18.779194], [-0.163525, 3.206218, 2.125363], [0.153751, 2.766576, 10.430399], [-0.308448, 2.715484, 18.74074], [2.884821, 0.037514, 6.264967], [2.881472, 0.039666, 14.602559], [5.657485, 3.125033, 6.25266], [5.688249, 3.075424, 14.602559], [5.787481, 2.672152, 22.879963], [1.286895, 1.639594, 24.745774], [1.305568, 1.616589, 32.786343], [1.305234, 1.617036, 40.894518], [4.227877, 1.304403, 25.258234], [4.226568, 1.304411, 33.393677], [4.225697, 1.304024, 41.506342], [4.223378, 1.288475, 0.106056], [1.689241, 4.603778, 24.721807], [1.615432, 4.537589, 32.786343], [1.615214, 4.538411, 40.907792], [4.539037, 4.232847, 25.243272], [4.536432, 4.225411, 33.393677], [4.536385, 4.226319, 41.510708], [4.560891, 4.203436, 0.240315], [0.402334, 0.08124, 26.996882], [0.420708, 0.085064, 35.118636], [0.416554, 0.104335, 43.23224], [2.516308, 3.009781, 27.001064], [2.500292, 3.006064, 35.118636], [2.501575, 2.990934, 43.23131], [1.302518, 1.613968, 29.324124], [1.305568, 1.616589, 37.45093], [1.292211, 1.629096, 45.579508], [4.222501, 1.29323, 28.729769], [4.226568, 1.304411, 36.843596], [4.214368, 1.294397, 44.998052], [1.621041, 4.537332, 29.332845], [1.615432, 4.537589, 37.45093], [1.628024, 4.554351, 45.529566], [4.546284, 4.2109, 28.728941], [4.536432, 4.225411, 36.843596], [4.541946, 4.221584, 44.950122], [5.51477, 6.034563, 22.919189], [5.422542, 5.755306, 31.059911], [5.421292, 5.756936, 39.175889], [5.465414, 5.700788, 47.2913], [3.340077, 2.832645, 31.060516], [3.341708, 2.835936, 39.175889], [3.306159, 2.910358, 47.28825], [0.020398, -0.058013, 24.978216], [0.0, 0.0, 33.09001], [-0.00068, 0.002087, 41.202274], [2.910081, 2.899202, 24.975911], [2.921, 2.921, 33.09001], [2.921237, 2.919975, 41.203484], [2.91444, 2.931494, -0.004028], [-0.002411, -0.010217, 29.032099], [0.0, 0.0, 37.147263], [0.0069, -0.001989, 45.256438], [2.923503, 2.916049, 29.030449], [2.921, 2.921, 37.147263], [2.913311, 2.923831, 45.260923], [2.951013, 5.694019, 26.986139], [2.95362, 5.703033, 35.118636], [2.954187, 5.701997, 43.236658], [5.808389, 2.745656, 26.985425], [5.80938, 2.782033, 35.118636], [5.809667, 2.782521, 43.234414], [2.930894, 0.00576, 22.900407], [2.887857, 0.137487, 31.057329], [2.88838, 0.138967, 39.175889], [2.90759, 0.122911, 47.287957], [0.033119, 3.054953, 31.05534], [0.03262, 3.059967, 39.175889], [0.011333, 3.068649, 47.31996]]}}, "run_times": ["r²SCAN relaxation of a strained layer in the DFT code, 4 runs (20 atoms): 28 to 72 s each on 16 vCPUs (AMD EPYC, Intel Xeon).", "r²SCAN bands and permittivity of a strained layer in the DFT code, 2 runs (20 atoms): 76 to 138 s each on 16 vCPUs (AMD EPYC).", "r²SCAN, HSE06, dielectric-dependent hybrid and spin–orbit levels of a strained layer in the DFT code, 2 runs (20 atoms): 359 to 380 s each on 16 vCPUs (AMD EPYC, Intel Xeon).", "r²SCAN relaxation of the superlattice (120 atoms): 486 s on 16 vCPUs (AMD EPYC)."]}